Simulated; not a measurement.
{"formula": "ScAuGa", "space_group": "P-6m2", "property": "optical response and colour of a metal", "method": {"name": "r²SCAN", "program": "dft", "known_error": "In our tests on 21 metals, its reflectance near 633 nm missed the measured one by 4 percentage points in the median, but by 19 to 28 in copper, TiN and AuAl₂, and in an earlier test by 38 in VN."}, "notes": ["The spectrum is that of independent particles, without local fields or spin–orbit coupling. The free electrons' damping isn't calculated, but taken as 0.1 eV. The transitions between bands are smeared by 0.1 eV, and their lifetimes, which would smooth peaks and dips, are left out.", "A reflectance is a flat surface's at normal incidence, and the colour is that of its mirror reflection in daylight. They and ε are means over polarisations. The film is free-standing and has that mean ε, and the sunlight is AM1.5G. The sphere is far smaller than the wavelength, and a value for a range is a mean over photon energy. The dip is the lowest clear local minimum from 390 to 750 nm, and its place is only rough.", "r²SCAN puts the filled d bands of Au too high, so any transitions from them begin too low, in a true metal by some tenths of an eV.", "The lowest plasmon is taken as the first energy at which ε₁ rises through zero with an ε₂ under 2, or under 5 if that zero is sharp. The strongest peak of energy loss can lie far higher. Over 8 eV ε₁ often grazes zero, so the plasmon can be many eV wide, and another zero could have counted. Its energy hasn't been tested against measurement."], "structure": {"cell": {"a": 4.393, "c": 6.575}, "sites": [["Sc", "1a", 0, 0, 0], ["Sc", "1b", 0, 0, 0.5], ["Au", "2h", "1/3", "2/3", 0.2355], ["Ga", "2i", "2/3", "1/3", 0.2867]], "relaxed_in": "r²SCAN", "starting_structure": "a calculated one, made by putting other elements into a structure from the Materials Project or the Crystallography Open Database and relaxing it with the learned potential PET-OMat"}, "values": {"unscreened_plasma_energy_of_free_electrons_eV": 3.88, "least_unscreened_plasma_energy_over_polarisations_eV": 3.62, "polarisation_of_plasmon_and_onset": "along c", "lowest_plasmon_eV": 12.79, "interband_onset_eV": null, "reflectance_percent": {"450 nm": 40, "550 nm": 52, "633 nm": 55, "650 nm": 55}, "permittivity_at_633_nm": {"ε1": -0.33, "ε2": 20}, "dip_in_reflectance": {"wavelength_nm": 460, "reflectance_percent": 40}, "interband_ε2": {"0.5 eV": 33, "0.75 eV": 28, "1 eV": 29, "1.25 eV": 23, "1.5 eV": 22, "2 eV": 20, "3 eV": 14, "5 eV": 10}, "plasmonic_quality_−ε1/ε2_at_633_nm": 0.02, "colour_CIELAB": {"L*": 77, "a*": 0, "b*": 11, "C*": 11}, "sunlight_absorbed_by_an_opaque_piece_percent": 46, "daylight_through_a_10_nm_film_percent": 28, "width_of_hyperbolic_range_eV": 0.0, "absorption_of_a_small_sphere_in_water_um2_per_um3": {"400 to 700 nm": 16, "700 to 1350 nm": 5.1}, "mean_interband_ε2_from_800_to_2500_nm": 27}, "ground_state": {"method": "r²SCAN", "program": "dft", "energy_above_hull_meV_per_atom": 0, "magnetic_order": "none"}, "notes_on_the_results": {"notes": ["The free electrons' plasma energy is 3.88 eV (3.6 across c and 4.4 along c). The plasmon is given for light polarised along c, where the crystal conducts best. That polarisation's ε₁ first rises through zero at 0.92 eV, but with an ε₂ of 36 that is too damped to count as a plasmon. The lowest zero that is sharp, or has little loss, is the plasmon at 12.79 eV.", "Up to 8 eV, the mean ε₂ of the transitions between bands has local peaks of 27 at 1.6 eV and 15 at 3.2 eV. For light polarised along c, the ε₂ of the transitions between bands is already over 1 at 0.3 eV, the lowest energy that is looked at, so no onset is given. A clear window, in which it stays under 1 just above the plasmon, is looked for only where the plasmon lies under 5 eV.", "At 633 nm, by axis, ε is 2.7 + 21i across c and −6.3 + 19i along c. Depending on the polarisation, it reflects 52% across c and 60% along c, a contrast of 8 points.", "Between 0.5 and 5 eV, a small sphere of it in water absorbs with its most prominent peak at 2.60 eV, where its cross-section for each volume is 22 μm² per μm³ and ε is −2.0 + 10i for the polarisation that absorbs most. By 5 eV that cross-section has risen further, to 53. The sphere's plasmon needs ε₁ near −3.5 and a small ε₂.", "From 1.43 eV to 2.70 eV, ε₁ is negative for one polarisation and positive for another, and that is the widest of several such stretches. But to count as hyperbolic it has to be larger in size than ε₂ in both, and no such range is 0.05 eV wide. Within that stretch it comes nearest at 1.67 eV, where ε is 8.4 + 27i across c and −8.3 + 27i along c."]}, "run_times": {"this_property": ["r²SCAN single point with independent-particle optics (6 atoms, 700 k-points, 87 bands, k·p interpolation between the k-points): 44 s on 4 vCPUs (AMD EPYC)."]}}